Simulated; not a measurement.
{"formula": "Sr2NiIr3Sb4", "space_group": "P-4m2", "property": "Mössbauer parameters", "of": {"nucleus": "121Sb"}, "method": {"name": "r²SCAN", "program": "dft", "known_error": "In our tests its isomer shifts missed 16 measured ones by 0.5 mm/s on average, and its quadrupole couplings missed 83 measured ones of various elements, three of them Sb's, by 10% in the median."}, "notes": ["The parameters are for atoms at rest. Velocities are for the γ ray of 37.13 keV. The coupling is eQVzz, for the ground level's tabulated quadrupole moment Q of −543 mb (Stone, IAEA, INDC(NDS)-0833, 2021). A site's number counts its element's sites in the structure's order.", "The isomer shift is against InSb, from the density at the nucleus by a straight line that is fitted to the measured shifts of 16 sites. In our tests that line put InSb itself at +0.47 mm/s, and not at zero. How well it ranks similar crystals hasn't been tested.", "Spin–orbit coupling is left out, which can move the gradients at and beside Ir and Sb. In our tests it moved some heavy elements' by next to nothing, and Bi's in Bi₂Se₃ by over half."], "caution": "Some of these results are doubtful; see the notes after them.", "values": {"sites": {"Sb1": {"isomer_shift_mm_per_s": 1.8, "quadrupole_coupling_mm_per_s": 5.87, "Vzz_1e21_V_per_m2": -13.4, "asymmetry": 0, "Vzz_axis": "along c"}, "Sb2": {"isomer_shift_mm_per_s": 1.88, "quadrupole_coupling_mm_per_s": 5.96, "Vzz_1e21_V_per_m2": -13.6, "asymmetry": 0, "Vzz_axis": "along c"}, "Sb3": {"isomer_shift_mm_per_s": 2.07, "quadrupole_coupling_mm_per_s": -0.78, "Vzz_1e21_V_per_m2": 1.79, "asymmetry": 0.03, "Vzz_axis": "at right angles to c"}}, "mean_isomer_shift_mm_per_s": 1.95}, "structure": {"cell": {"a": 4.608, "c": 10.366}, "sites": [["Sr", "2g", 0, 0.5, 0.2461], ["Ni", "1a", 0, 0, 0], ["Ir", "1b", 0.5, 0.5, 0], ["Ir", "2g", 0, 0.5, 0.6226], ["Sb", "1c", 0.5, 0.5, 0.5], ["Sb", "1d", 0, 0, 0.5], ["Sb", "2g", 0, 0.5, 0.8766]], "relaxed_in": "r²SCAN", "starting_structure": "a calculated one from the Alexandria database"}, "ground_state": {"method": "r²SCAN", "program": "dft", "energy_above_hull_meV_per_atom": 40, "magnetic_order": "none"}, "notes_on_the_results": {"notes": ["At Sb3, a coarser mesh of k-points changes the quadrupole coupling by 0.05 mm/s.", "By Löwdin's projections, Sb1's valence shell holds 1.51 s and 3.30 p electrons, of which the p orbital along the axis of Vzz holds 1.23 electrons, and the two across it 1.04 each on average; Sb2's valence shell holds 1.50 s and 3.30 p electrons, of which the p orbital along the axis of Vzz holds 1.23 electrons, and the two across it 1.04 each on average; Sb3's valence shell holds 1.51 s and 3.51 p electrons, of which the p orbital along the axis of Vzz holds 1.21 electrons, and the two across it 1.15 each on average. These counts move charge from anions to cations, so they compare only between sites with like neighbours, and to about 0.03 electron. In our tests an imbalance of under 0.2 electron followed the gradient poorly. In a few test crystals an s electron was worth about −19 mm/s of shift, and a p electron +1."]}, "run_times": {"this_property": ["r²SCAN single point with electric field gradients, 2 runs (10 atoms): 20 s (864 k-points) and 24 s (1,800 k-points) on 16 vCPUs (AMD EPYC).", "r²SCAN single point (10 atoms, 384 k-points): 47 s on 4 vCPUs (AMD EPYC).", "Together these used 15 vCPU-minutes."]}}